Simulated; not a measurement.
{"formula": "Zr4RhZn", "space_group": "P4/mmm", "property": "relaxed structure and formation energy", "method": {"name": "r²SCAN", "program": "dft", "known_error": "On alloys and other crystals with few anions or none in our tests, it missed measured formation enthalpies by 0.05 eV per atom and volumes by 1.5% on average. Its competing phases and elements may have used one too. Put on one zero, their energies agreed within 0.13 meV per atom in nine of ten, but about one magnetic run in fifty ended in another state."}, "notes": ["A learned potential took the relaxation's first steps, and DFT finished it. No distortion of lower symmetry was looked for, except any that an order of spins or orbitals brings, so the crystal may be unstable against one.", "The hull is built from a list of measured and predicted phases of these elements, in the same method. Most of those were relaxed by a learned potential and then loosely by DFT, which in a few left the potential's cell as it was.", "In our tests the cohesive energies of 22 transition metals missed by 0.4 eV per atom on average, and a compound carries its elements' errors in proportion.", "The states at the Fermi level are averaged over about 0.1 eV.", "A label such as Zr1 counts that element's sites, in the structure's order.", "The formation energy is relative to ω-Zr (lower in r²SCAN than its usual form), fcc Rh and hcp Zn.", "Our list of phases has no other structure of this formula, so none was compared."], "values": {"formation_energy_eV_per_atom": -0.409, "energy_above_hull_meV_per_atom": 0, "cohesive_energy_eV_per_atom": 5.36, "band_gap_eV": 0.0, "states_at_fermi_level_per_eV_per_atom": 0.67, "unenhanced_sommerfeld_coefficient_mJ_per_K2_per_mol_of_atoms": 1.57, "density_g_per_cm3": 7.45, "volume_Å3_per_atom": 19.81, "magnetic_order": "none", "dimensions_of_bonding": 3, "is_polar": false, "nearest_neighbours_Å": {"Zr–Rh": 2.85, "Zr–Zn": 2.92}, "neighbours": {"Zr1": "4 Zn at 2.92 Å and 9 Zr (4 at 3.12, 4 at 3.31 and 1 at 3.48 Å)", "Zr2": "4 Rh at 2.85 Å and 9 Zr (4 at 3.12, 1 at 3.26 and 4 at 3.31 Å)", "Rh": "8 Zr at 2.85 Å and 4 Rh at 3.31 Å", "Zn": "8 Zr at 2.92 Å and 4 Zn at 3.31 Å"}, "lowest_mixture_of_other_formulas": [{"formula": "Zr7Rh3", "space_group": "P6_3mc", "share_of_atoms": 0.556, "formation_energy_eV_per_atom": -0.532, "structure_is_from": "Alexandria"}, {"formula": "ZrZn", "space_group": "Pm-3m", "share_of_atoms": 0.333, "formation_energy_eV_per_atom": -0.322, "structure_is_from": "the Materials Project"}, {"formula": "Zr", "share_of_atoms": 0.111}], "energy_above_that_mixture_meV_per_atom": -7}, "structure": {"cell": {"a": 3.311, "c": 10.842}, "sites": [["Zr", "2g", 0, 0, 0.3397], ["Zr", "2h", 0.5, 0.5, 0.1501], ["Rh", "1a", 0, 0, 0], ["Zn", "1d", 0.5, 0.5, 0.5]], "relaxed_in": "r²SCAN", "before_relaxation": {"source": "a guess, made by putting other elements into another crystal's structure, and relaxing or resizing it with learned potentials", "space_group": "P4/mmm", "cell": {"a": 3.319, "c": 10.812}, "sites": [["Zr", "2g", 0, 0, 0.3413], ["Zr", "2h", 0.5, 0.5, 0.1516], ["Rh", "1a", 0, 0, 0], ["Zn", "1d", 0.5, 0.5, 0.5]]}}, "notes_on_the_results": {"notes": ["The relaxed crystal is itself among the listed phases, one built by analogy with a form of Zr₄AgZn.", "No lower state came from starting with parallel or opposed spins."]}, "run_times": {"relaxation_and_ground_state": ["The learned potential PET-MAD, first guess at the structure, which DFT may not use (6 atoms): 9 s on 4 vCPUs (AMD EPYC).", "r²SCAN single point, 10 runs: from 10 s (6 atoms, 256 k-points, light settings) to 25 s (12 atoms, 128 k-points, spin-polarised, light settings) on 4 vCPUs (AMD EPYC), summing to 2.9 min.", "r²SCAN relaxation (6 atoms, 324 k-points, 4 steps): 16 s on 4 vCPUs (AMD EPYC).", "r²SCAN single point with band energies (6 atoms, 392 k-points, bands at 198 k-points): 16 s on 4 vCPUs (AMD EPYC).", "Together these used 14 vCPU-minutes."]}}